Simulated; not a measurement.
{"formula": "C", "space_group": "Fd-3m", "property": "the electronic and static permittivities, Born charges and optical vibrations at Γ", "method": {"name": "the dielectric response, starting from the crystal as relaxed in B3LYP", "program": "our DFT code", "run_in": "B3LYP", "as_run": ["Our DFT code calculated the response to a field and the vibrations at Γ by perturbation theory in B3LYP, for the relaxed crystal."], "by_quantity": ["birefringence: B3LYP, of the electrons alone, at long wavelengths; in size", "refractive index: B3LYP, of the electrons alone, at long wavelengths"], "in_general": "Perturbation theory gives the electronic permittivity and, except in most magnets, the Born charges. Where it can't take the ground state's functional, another stands in. Harmonic vibrations give the ions' part. Against measurements, r²SCAN's electronic permittivity was typically 5% off (HSE06's 2%), at worst 31% high or 66% low, and the top frequency 3%. Across 120 crystals, r²SCAN's static permittivity was typically 4% off below 20, and 21% above. Our DFT code gives the electrons' response and force constants. A repeat uses VASP. Our own scripts take slopes where runs give only forces or Berry phases, impose symmetry and sum rules, find the modes, and apply Gonze and Lee's formulas."}, "notes": ["Our DFT code calculated the response to a field and the vibrations at Γ by perturbation theory in B3LYP, for the relaxed crystal.", "The Born charges are zero by symmetry."], "structure": {"origin_choice": 2, "cell": {"a": 3.568}, "sites": [["C", "8a", 0.125, 0.125, 0.125]], "relaxed_in": "B3LYP", "starting_structure": "a measured one from the Crystallography Open Database"}, "values": {"electronic_permittivity": 5.51, "static_permittivity": 5.5, "refractive_index": 2.348, "birefringence": 0, "lowest_optical_vibration_at_Γ_in_cm⁻¹": 1339, "highest_vibration_at_Γ_without_the_longitudinal_shift_in_cm⁻¹": 1339, "highest_vibration_at_Γ_with_the_longitudinal_shift_in_cm⁻¹": 1339}, "notes_on_the_results": {"notes": ["Electronic permittivity ε∞, with the ions held: 5.51. Well below the gap and above the vibrations, the mean gives a refractive index of 2.348.", "No vibration is polar, so the static permittivity is the same.", "Optical vibrations at Γ in cm⁻¹: 1339 (×3)."]}, "run_times": {"this_calculation": ["Our DFT code, B3LYP DFPT Γ-point phonons with their ground state (2 atoms, 9×9×9 k-mesh): 11 s on 16 vCPUs (Intel Xeon).", "Our DFT code, B3LYP single point (2 atoms, 6×6×6 k-mesh): 1 s on 16 vCPUs (Intel Xeon).", "Our DFT code, B3LYP DFPT permittivity and Born charges with their ground state, 2 runs (2 atoms): 2 s (6×6×6 k-mesh) and 16 s (9×9×9 k-mesh) on 16 vCPUs (Intel Xeon).", "Together these used 8.0 vCPU-minutes."]}}